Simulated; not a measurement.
{"formula": "AgTe4Se7", "space_group": "Cm", "property": "orbital make-up of the electronic states", "method": {"name": "r²SCAN+rVV10, with Löwdin's projections of the states", "program": "our DFT code", "known_error": "In our tests on 61 crystals, our DFT code and VASP agreed within 0.05 eV on a centre and 1 point on a share nine times in ten, but another choice of orbitals often changes a share by 10 to 60% of itself, and typically moves a centre by 0.1 eV, or by 0.3 for an early metal's d and 0.7 for a metal's p."}, "notes": ["Our DFT code projects the states on free atoms' orbitals, made orthogonal by Löwdin's method, and our own script averages over energy, so counts and shares are approximate.", "A shell's centre is the mean energy of the middle 80% of its filled states, over all its element's atoms, and its marks are the means around their 10% and 90% points. Its count includes its share of the bonds, so a formally empty shell has one too.", "Energies are from the Fermi level, and states are counted down to −12 eV, or −17 for Te 5s, Te 5p and Se 4p. A shell may have gaps between its marks, so its centre is a mean and needn't be a level. Weight in a distant band can pull a mark far out, and the centre too.", "Densities of states are of both spins, and are converged to about 5%, except beside narrow peaks and in dips. Those at the Fermi level are averaged over about 0.1 eV, so beside a steep edge they take in its tail.", "The rest of the states lies in shells that aren't named, such as most elements' outer s, or in no orbital, as between the atoms. Most metals' empty p shells aren't projected on, so their neighbours' counts and shares take in part of that weight.", "These states are calculated without spin–orbit coupling, which would split Se 4p and Te 5p."], "caution": "The crystal's structure or ground state is in some doubt; see the notes after the results.", "values": {"filled_shells": {"Ag 4d": {"electrons_per_atom": 9.8, "centre_eV": -4.2, "lower_mark_eV": -5.2, "upper_mark_eV": -2.7}, "Te 5s": {"electrons_per_atom": 1.9, "centre_eV": -11.85, "lower_mark_eV": -15.0, "upper_mark_eV": -5.2}, "Te 5p": {"electrons_per_atom": 3.5, "centre_eV": -4.37, "lower_mark_eV": null, "upper_mark_eV": -1.1}, "Se 4p": {"electrons_per_atom": 4.4, "centre_eV": -3.28, "lower_mark_eV": -6.5, "upper_mark_eV": -1.1}}, "states_at_the_fermi_level_per_eV_per_atom": 0.33, "mean_states_per_eV_per_atom_in_ranges_from_the_fermi_level": {"−1.5 to 0 eV": 0.46, "−0.3 to 0 eV": 0.26, "0 to 0.3 eV": 0.31, "0 to 1.5 eV": 0.5}, "shares_at_the_fermi_level_percent": {"Se 4p": 49, "Te 5p": 41, "Te 5s": 3, "Ag 4d": 1, "the rest": 6}, "states_at_the_fermi_level_per_eV_per_atom_of_its_element": {"Ag 4d": 0.049, "Te 5s": 0.029, "Te 5p": 0.42, "Se 4p": 0.28}}, "structure": {"cell": {"a": 13.486, "b": 3.985, "c": 12.864, "beta": 108.67}, "sites": [["Ag", "2a", 0, 0, 0], ["Te", "2a", 0.1009, 0, 0.4238], ["Te", "2a", 0.2379, 0, 0.8666], ["Te", "2a", 0.4138, 0, 0.5808], ["Te", "2a", 0.7664, 0, 0.1587], ["Se", "2a", 0.0707, 0, 0.6239], ["Se", "2a", 0.1405, 0, 0.1966], ["Se", "2a", 0.3751, 0, 0.0748], ["Se", "2a", 0.4633, 0, 0.3277], ["Se", "2a", 0.6219, 0, 0.9407], ["Se", "2a", 0.772, 0, 0.478], ["Se", "2a", 0.8518, 0, 0.8106]], "relaxed_in": "r²SCAN+rVV10", "starting_structure": "a calculated one from the Alexandria database"}, "ground_state": {"method": "r²SCAN+rVV10", "program": "our DFT code", "energy_above_hull_meV_per_atom": 93, "magnetic_order": "none"}, "notes_on_the_results": {"notes": ["Part of Te 5p lies far down, among the s bands, which pull its lower mark down to −9.3 eV, so that isn't given as a value.", "Within 1.5 eV of the Fermi level the density of states, per eV and atom and averaged over about 0.1 eV, is highest (0.78) at the lower end of that range. Within 1.5 eV of the Fermi level it is lowest (0.15) at +0.30 eV.", "The remaining notes are on the crystal's structure and ground state.", "Started from a learned potential's guess instead, DFT relaxes the crystal into another form, with space group Cm and 27.90 Å³ per atom, which is 8 meV per atom lower, and which the energy above the hull doesn't count."]}, "run_times": {"this_property": ["Our DFT code, r²SCAN+rVV10 single point with density of states (12 atoms, 10×10×10 k-mesh, 18×18×18 k-mesh for the density of states): 27 min on 16 vCPUs (Intel Xeon)."]}}